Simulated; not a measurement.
{"fragment": "BBr", "formula": "BBr", "face": "Mo(111)", "about": "Part of a network of reactions for the thermal atomic layer deposition of Mo on itself. The slab was cut from the crystal at rev-vdW-DF2's lattice (a = 3.149 Å), and is 9.7 Å thick, with its lowest 50% of atoms held. In rev-vdW-DF2 its surface energy is 8% above that of the lowest face that was tried, (110). In rev-vdW-DF2's tests of this slab with Cl, CO and an adatom, a finer k-mesh than the energies' moved an energy of adsorption by up to 0.03 eV (1.5%), a wider cell (where the site was the same) by 0.010 eV (0.6%), and more held layers by 0.06 eV (3.7%), where the percentages are of those energies' mean size.", "method": "Plane-wave PAW DFT. rev-vdW-DF2 made the structures and vibrations, from starts that learned potentials proposed, and r²SCAN+rVV10, optB88-vdW and RPBE are single points on those structures. optB88-vdW is close kin to rev-vdW-DF2, so their agreement shows little, and RPBE has no dispersion, so it binds large fragments too weakly. A star marks what is adsorbed. Each fragment is alone in its cell on a clean face, where a film that grows is crowded and rough. Energies are electronic, with no zero-point energy unless they say so. The slab is Mo84, with its lowest 42 atoms held, in a cell of 1.20 nm² by 27.5 Å, with a dipole correction. Its k-mesh is 2×2 shifted for structures and 3×3 shifted for energies, which are extrapolated from a Gaussian smearing of 0.2 eV. Each energy had a search for lower electronic states. rev-vdW-DF2's also tested for a magnet, and the other methods have spin only where it found one. Free molecules and solids were relaxed in rev-vdW-DF2 too, in cells and meshes of their own, and each method has one cutoff for them and the slab. Atoms count as bonded within 1.22 times the sum of their covalent radii plus 0.1 Å, and hollows of different stacking aren't told apart. Wavenumbers are with the slab held still, so by the reduced mass the stretch of a bond to one of its atoms is too low, by up to about half where that atom is much the lighter.", "search": "The learned potential PET-MAD relaxed 40 starts, which were made by docking it at random sites. It then tried 16 changes to the lowest. Another learned potential relaxed 48 more starts. DFT relaxed 3 of the proposed structures.", "known_errors": ["Against 9 binding energies of H, O and small molecules on Ru, Rh and Ir, derived from measurements, the mean absolute error was 0.33 eV (29% of the mean size) in rev-vdW-DF2, 0.49 (43%) in r²SCAN+rVV10, 0.33 (29%) in optB88-vdW and 0.29 (25%) in RPBE. In rev-vdW-DF2, all of them were too strong. RPBE's error is mostly that of NH₃ and two alkanes, which it binds too weakly or not at all. In rev-vdW-DF2, 7 differences between them of over 0.2 eV (0.61 on average) were 25% off, and 100% had the right sign. So rev-vdW-DF2 missed our pass mark (0.2 eV and 25%, with differences under 50% off and 85% right in sign). Trends between faces are barely tested. No measured case had a halogen, a precursor or a large ligand, or was on Mo or a compound.", "A random 75 early fragments were searched again, about three times as hard and from another seed. In rev-vdW-DF2 that found a state over 0.1 eV lower (3% of a mean formation energy) in 6 of them, by at most 0.8 eV. The larger ones among them had had about 50 to 65 starts on PET-MAD, where later ones have 112."], "first_starts_that_became_something_else_on_PET-MAD": {"B* + Br*": 39}, "outcome": "No minimum was found in which it stays whole. In rev-vdW-DF2 the lowest of its starts relaxed to B* + Br*.", "run_times": ["a search for a fragment's poses with the learned potential PET-MAD (86 atoms): 215 s on 16 vCPUs (Intel Xeon).", "relaxations with a learned potential, and not DFT (86 atoms): 12 s on one shared H100.", "rev-vdW-DF2 relaxation of a slab, 4 runs (84 to 86 atoms): 71 to 1,732 s each on 16 vCPUs (AMD EPYC, Intel Xeon).", "rev-vdW-DF2 single point on a slab, with a search for lower electronic states, 2 runs (84 atoms): 73 to 595 s each on 16 vCPUs (AMD EPYC, Intel Xeon).", "r²SCAN+rVV10 single point on a slab, with a search for lower electronic states (84 atoms): 220 s on 16 vCPUs (AMD EPYC).", "optB88-vdW single point on a slab, with a search for lower electronic states (84 atoms): 70 s on 16 vCPUs (AMD EPYC).", "RPBE single point on a slab, with a search for lower electronic states (84 atoms): 80 s on 16 vCPUs (AMD EPYC)."]}